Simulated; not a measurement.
{"formula": "AgTe", "space_group": "Pnma", "property": "an insulator's quasiparticle gap, as photoemission measures it", "method": {"name": "a repeat of G₀W₀, starting from the crystal as relaxed in r²SCAN+rVV10", "program": "VASP 6.6.1", "settings": {"start": "r²SCAN"}, "as_run": ["VASP couldn't repeat G₀W₀ from r²SCAN. Its runs for the basis gave no result. GW on this cell needed more memory than we give it."], "the_first_calculation_in_general": "One step of many-body perturbation theory corrects a starting functional's band edges for screened exchange and correlation. Excitons, phonons and spin–orbit coupling, which usually lower absorption edges, are left out. Started from r²SCAN it averaged 0.1 eV above 24 simple solids' measured gaps, and started from HSE06 0.3, scattering by 0.2. From r²SCAN, shallow filled d levels left gaps too narrow, by 1.4 eV in CuCl and 0.5 in ZnO, probably partly because our basis is incomplete. Our DFT code calculates the quasiparticle levels. Our own scripts extrapolate them in plane waves and k-points, interpolate the corrections onto the crystal's denser bands, and for heavy atoms may estimate spin–orbit coupling from its effect in r²SCAN."}, "structure": {"cell": {"a": 19.889, "b": 8.942, "c": 4.656}, "sites": [["Ag", "4c", 0.0579, 0.25, 0.2106], ["Ag", "4c", 0.3457, 0.25, 0.2152], ["Ag", "8d", 0.0688, 0.0039, 0.6088], ["Te", "4c", 0.2402, 0.25, 0.8106], ["Te", "4c", 0.4747, 0.25, 0.7989], ["Te", "8d", 0.1586, 0.0227, 0.069]], "relaxed_in": "r²SCAN+rVV10", "starting_structure": "a measured one from the Crystallography Open Database"}, "values": {}, "notes_on_the_results": {"notes": ["VASP couldn't repeat G₀W₀ from r²SCAN. Its runs for the basis gave no result. GW on this cell needed more memory than we give it.", "On its main run's k-points VASP gives 0.76 eV and our DFT code 0.72. VASP's figure is set aside, since the two codes' PAW files differ in so small a basis."]}, "run_times": {"this_calculation": ["VASP, G₀W₀@r²SCAN quasiparticle energies with their ground state (32 atoms, 2 k-points, 2,220 bands, 100 eV screening cutoff): 68 min on 60 vCPUs (Intel Xeon).", "VASP, G₀W₀@r²SCAN quasiparticle energies with their ground state, out of memory (32 atoms, 2 k-points, 165 eV screening cutoff): 2.0 min on 60 vCPUs (AMD EPYC).", "Together these used 70 vCPU-hours."]}}